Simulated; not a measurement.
{"formula": "ZnSnSb2", "space_group": "I-42d", "property": "electric field gradients and quadrupole couplings", "method": {"name": "r²SCAN+rVV10", "program": "dft", "known_error": "In our tests on 74 crystals, 83 quadrupole couplings of various elements lay typically 10% from the measured ones, and within 25% four times in five, though small ones can be far off."}, "notes": ["The gradients are for atoms at rest. Vzz is the tensor's principal value of largest size. A coupling is the size of eQVzz/h, for the isotope's tabulated quadrupole moment Q (Stone, IAEA, INDC(NDS)-0833, 2021).", "Spin–orbit coupling is left out, which can move the gradients at and beside Sn and Sb. In our tests it moved some heavy elements' by next to nothing, and Bi's in Bi₂Se₃ by over half.", "The remaining notes are on the crystal's structure and ground state.", "With spin–orbit coupling a gap in r²SCAN+rVV10 is usually too narrow, so it needn't be nearer the real one than the gap without."], "caution": "The crystal's structure or ground state is in some doubt; see the notes after the results.", "structure": {"cell": {"a": 6.28, "c": 12.601}, "sites": [["Zn", "4a", 0, 0, 0], ["Sn", "4b", 0, 0, 0.5], ["Sb", "8d", 0.2233, 0.25, 0.125]], "relaxed_in": "r²SCAN+rVV10", "starting_structure": "a calculated one from the Materials Project"}, "values": {"sites": {"Zn": {"Vzz_1e21_V_per_m2": -0.33, "asymmetry": 0.0, "isotope": "67Zn", "quadrupole_coupling_size_MHz": 0.977, "highest_NQR_line_MHz": 0.293}, "Sn": {"Vzz_1e21_V_per_m2": 0.48, "asymmetry": 0.0}, "Sb": {"Vzz_1e21_V_per_m2": -26.1, "asymmetry": 0.6, "Vzz_axis": "at 32° to its shortest bond (to Zn)", "isotope": "121Sb", "quadrupole_coupling_size_MHz": 342, "highest_NQR_line_MHz": 96.7}}}, "ground_state": {"method": "r²SCAN+rVV10", "program": "dft", "energy_above_hull_meV_per_atom": 0, "magnetic_order": "none"}, "notes_on_the_results": {"notes": ["By Löwdin's projections, Sb's p orbital along the axis of Vzz holds 1.54 electrons, and the two across it 1.13 each on average. These counts move charge from anions to cations, so they compare only between sites with like neighbours, and to about 0.03 electron. They can explain a change of tens of percent in a gradient, but no smaller one.", "The remaining notes are on the crystal's structure and ground state.", "In r²SCAN+rVV10, a gap as narrow as this crystal's is often half the real one, or less."]}, "run_times": {"this_property": ["r²SCAN+rVV10 single point with electric field gradients (8 atoms, 147 k-points): 19 s on 4 vCPUs (AMD EPYC).", "r²SCAN+rVV10 single point (8 atoms, 147 k-points): 25 s on 4 vCPUs (AMD EPYC).", "Together these used 2.9 vCPU-minutes."]}}